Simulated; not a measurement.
{"formula": "SrZnSi", "space_group": "C2/m", "property": "electric field gradients and quadrupole couplings", "method": {"name": "r²SCAN", "program": "dft", "known_error": "In our tests on 74 crystals, 83 quadrupole couplings of various elements lay typically 10% from the measured ones, and within 25% four times in five, though small ones can be far off."}, "notes": ["The gradients are for atoms at rest. Vzz is the tensor's principal value of largest size. A coupling is the size of eQVzz/h, for the isotope's tabulated quadrupole moment Q (Stone, IAEA, INDC(NDS)-0833, 2021)."], "caution": "Some of these results are doubtful; see the notes after them.", "structure": {"cell": {"a": 10.852, "b": 4.568, "c": 7.611, "beta": 135.62}, "sites": [["Sr", "4i", 0.0486, 0, 0.2955], ["Zn", "4i", 0.3327, 0, 0.9059], ["Si", "4i", 0.3479, 0, 0.2891]], "relaxed_in": "r²SCAN", "starting_structure": "a guess, made by putting other elements into a known structure and scaling its cell"}, "values": {"sites": {"Sr": {"Vzz_1e21_V_per_m2": 3.95, "asymmetry": 0.1, "isotope": "87Sr", "quadrupole_coupling_size_MHz": 29.1, "highest_NQR_line_MHz": 4.85}, "Zn": {"Vzz_1e21_V_per_m2": -2.17, "asymmetry": 0.66, "Vzz_axis": "towards a neighbouring Zn", "isotope": "67Zn", "quadrupole_coupling_size_MHz": 6.42, "highest_NQR_line_MHz": 1.8}, "Si": {"Vzz_1e21_V_per_m2": 2.11, "asymmetry": 0.31}}}, "ground_state": {"method": "r²SCAN", "program": "dft", "energy_above_hull_meV_per_atom": 134, "magnetic_order": "none"}, "notes_on_the_results": {"notes": ["At Sr and Si, a coarser mesh of k-points may change the gradient by up to a quarter, or by 0.04 × 10²¹ V/m² where it is small.", "The remaining notes are on the crystal's structure and ground state.", "The crystal lies 134 meV per atom above another structure of this formula, one from the Materials Project in space group P6_3/mmc."]}, "run_times": {"this_property": ["r²SCAN single point with electric field gradients, 2 runs (6 atoms): 19 s (1,372 k-points) and 26 s (3,072 k-points) on 16 vCPUs (Intel Xeon)."]}}